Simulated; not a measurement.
{"formula": "Na2CdPtO4", "space_group": "P2/m", "property": "Bader charges", "method": {"name": "r²SCAN, with Bader's analysis of the density", "program": "our DFT code", "known_error": "In our tests on over 100 crystals, our DFT code's and VASP's mean charges of an element differed by 0.01 e in the median, and by about 0.3 e at most, in perchlorates, where our DFT code's match a calculation with all the electrons."}, "notes": ["Sites are numbered by element in the order of the structure's list, and are given only where an element's atoms differ by 0.05 e or more.", "A Bader charge is not an oxidation state: in a salt it's usually smaller, and in an alloy it also counts how the atoms share the space.", "Our own script averages the atoms' charges, and gives any maximum of the density on a bond between two like atoms of a non-metal or metalloid to those atoms.", "The values leave out spin–orbit coupling.", "The remaining notes are on the crystal's structure and ground state.", "The gap of an oxide of Zn, Cd, In or tetravalent Sn in r²SCAN is often half the real one."], "values": {"mean_charges_e": {"Na": 0.87, "Cd": 1.21, "Pt": 1.5, "O": -1.12}, "charges_of_unlike_sites_e": {"O1": -1.18, "O2": -1.06}, "mean_basin_volumes_Å3": {"Na": 8.0, "Cd": 14.4, "Pt": 13.3, "O": 13.1}}, "structure": {"cell": {"a": 5.622, "b": 3.185, "c": 5.725, "beta": 110.38}, "sites": [["Na", "1a", 0, 0, 0], ["Na", "1f", 0, 0.5, 0.5], ["Cd", "1e", 0.5, 0.5, 0], ["Pt", "1g", 0.5, 0, 0.5], ["O", "2m", 0.2862, 0, 0.728], ["O", "2n", 0.2948, 0.5, 0.2988]], "relaxed_in": "r²SCAN", "starting_structure": "a calculated one from the Alexandria database"}, "ground_state": {"method": "r²SCAN", "program": "our DFT code", "energy_above_hull_meV_per_atom": 43, "magnetic_order": "none"}, "run_times": {"this_property": ["Our DFT code, r²SCAN single point with Bader charges (8 atoms, 384 k-points): 21 s on 4 vCPUs (Intel Xeon)."]}}